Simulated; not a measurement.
{"formula": "Li2In2SiS6", "space_group": "Cc", "property": "relaxed structure and ground state", "method": {"name": "BEEF-vdW", "program": "VASP 6.6.1", "in_general": "The crystal is relaxed with density functional theory in VASP, a plane-wave PAW code, using BEEF-vdW, a nonlocal van der Waals functional that was trained on molecules, solids and surfaces, with spin. DFT starts from a learned potential's guess (PET-MAD or PET-OMat) where that lies near the starting structure, and from the starting structure too where the guess goes far. A few collinear magnetic orders are tried wherever a moment survives, and the relaxation keeps the starting symmetry unless such an order lowers it. All this is at 0 K, for perfectly ordered crystals, without zero-point energy, spin–orbit coupling or a Hubbard U. VASP gives the energies, forces and stresses, and our own optimiser moves the atoms and the cell, with the stress corrected for the finite cutoff."}, "values": {"volume_Å3_per_atom": 23.0, "density_g_per_cm3": 3.04, "formation_energy_eV_per_atom": -0.903, "band_gap_eV": 2.18, "least_direct_gap_eV": 2.18, "magnetic_order": "none"}, "structure": {"cell": {"a": 12.305, "b": 7.127, "c": 12.288, "beta": 110.09}, "sites": [["Li", "4a", 0, 0.103, 0], ["Li", "4a", 0.2074, 0.2919, 0.6607], ["In", "4a", 0.0199, 0.4002, 0.3088], ["In", "4a", 0.3439, 0.0682, 0.0044], ["Si", "4a", 0.2727, 0.2309, 0.2478], ["S", "4a", 0.0161, 0.2523, 0.4927], ["S", "4a", 0.2001, 0.2538, 0.0643], ["S", "4a", 0.2063, 0.0156, 0.7989], ["S", "4a", 0.2233, 0.476, 0.3194], ["S", "4a", 0.3933, 0.2332, 0.6181], ["S", "4a", 0.4563, 0.2427, 0.3058]], "relaxed_in": "BEEF-vdW", "starting_structure": "a measured one from the Crystallography Open Database", "before_relaxation": {"space_group": "Cc", "cell": {"a": 12.074, "b": 7.022, "c": 12.08, "beta": 110.06}, "sites": [["Li", "4a", 0, 0.0979, 0], ["Li", "4a", 0.2106, 0.3069, 0.6538], ["In", "4a", 0.0235, 0.402, 0.3089], ["In", "4a", 0.3443, 0.0703, 0.0039], ["Si", "4a", 0.2761, 0.2326, 0.2491], ["S", "4a", 0.0171, 0.2553, 0.4912], ["S", "4a", 0.2023, 0.2611, 0.0637], ["S", "4a", 0.2066, 0.0141, 0.7994], ["S", "4a", 0.2287, 0.4776, 0.3252], ["S", "4a", 0.397, 0.2287, 0.6183], ["S", "4a", 0.4616, 0.2431, 0.3035]]}}, "measured": ["Measured at an unlisted temperature: a = 12.074 Å, b = 7.022 Å, c = 12.080 Å and β = 110.06° (Yin et al., Inorganic Chemistry, 2012; COD 4329223). The relaxed volume is 5.2% larger. In the measured cell, the relaxed fractional coordinates put every atom within 0.14 Å of its measured place."], "notes_on_the_results": {"notes": ["Relaxed Li₂In₂SiS₆: space group Cc, 22 atoms in the primitive cell, 23.00 Å³ per atom, 3.04 g/cm³", "Neighbours: Li1 and Li2 have 4 S at 2.51 to 2.60 Å [LiS₄, with angles of 89 to 122°]. In1 and In2 have 4 S at 2.51 to 2.56 Å [InS₄ tetrahedron, angles 94 to 119°]. Si has 4 S (2 at 2.12, 1 at 2.13 and 1 at 2.14 Å) [SiS₄ tetrahedron, angles 104 to 114°]. S1 and S5 have 2 In at 2.51 to 2.52 Å and 2 Li at 2.54 to 2.56 Å. S2, S3, S4 and S6 have 1 Si at 2.12 to 2.14 Å, 1 In at 2.51 to 2.56 Å and 1 Li at 2.51 to 2.60 Å. The shortest Li–Si distance is 3.57 Å, In–Si 3.59 Å, In–In 3.75 Å, Li–In 3.84 Å and Li–Li 3.86 Å.", "DFT ends in this structure both from the starting structure and from a learned potential's guess.", "Formation energy: −0.903 eV per atom, from bcc Li (space group Im-3m), tetragonal In (space group I4/mmm), Si (space group Fd-3m) and orthorhombic S₈ (space group Fddd).", "Magnetism: no moments survive from a start with parallel spins.", "Band gap (BEEF-vdW): 2.18 eV, direct, at Γ."]}, "run_times": {"this_calculation": ["The learned potential PET-MAD, first guess at the structure, which DFT may not use (22 atoms): 13 s on 4 vCPUs (AMD EPYC).", "VASP, BEEF-vdW single point, 3 runs (22 atoms): from 94 s (15 k-points, spin-polarised, light settings) to 2.2 min (50 k-points) on 32 vCPUs, summing to 5.7 min.", "The learned potential PET-OMat, finite-difference Hessian to precondition DFT's relaxation, 2 runs (22 atoms): 13 to 14 s each on 4 vCPUs (AMD EPYC).", "VASP, BEEF-vdW relaxation, 2 runs (22 atoms): 4.4 min (15 k-points, 4 steps) and 7.9 min (9 k-points, 7 steps) on 32 vCPUs (AMD EPYC).", "VASP, BEEF-vdW single point with band energies (22 atoms, 24 k-points, bands at 59 k-points): 3.9 min on 32 vCPUs (Intel Xeon).", "Together these used 12 vCPU-hours."]}}